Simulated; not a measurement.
{"material": "Hf0.25Zr0.75O2 with Al on 12.5% of the cation sites and compensating vacancies on 3.12% of the O sites, stress-free", "wanted": "its permittivity, stiffness and piezoelectric constants", "series": ["Fluorite oxides with 4 Al on cation sites and 2 anion vacancies, in a cell of 32 formula units, stress-free: the host changes", "Hf0.25Zr0.75O2 with 2n Al on cation sites and n anion vacancies, in a cell of 32 formula units, stress-free: the number n changes", "Hf0.25Zr0.75O2 with 4 X on cation sites and 2 anion vacancies, in a cell of 32 formula units, stress-free: the element X changes"], "method": "Plane-wave PAW DFT in our DFT code, at 0 K, in a neutral periodic cell of 32 formula units, Zr21Hf7Al4O62, with a smooth cutoff centred at 570 eV (510 in HSE06). Structures were searched with the learned potential PET-MAD, and relaxed on the forces of r²SCAN+rVV10. The cations are in one fixed quasi-random arrangement. Vacancies and guest anions are on the lowest sites that a search of each stress-free phase found. The search for the tetragonal phase leans against forms in which Hf and Zr lose their eighth bond, so such a form can lie lower. The cell's edges are relaxed and its angles held, but for the monoclinic one. Values in r²SCAN, PBEsol, LDA and HSE06 are each relaxed again in that functional, on its own lattice. Gaps are between the last filled and the first empty level on four k-points that include Γ, after a search for lower electronic states. Optical permittivities and Born charges are by perturbation theory, on k-points that our DFT code refines. The ions' harmonic response, the stiffness and the Berry phases are by finite differences on the k-point (¼, ¼, ¼), and in HSE06 on those four points.", "definitions": "Permittivities are relative and at fixed strain, stiffnesses are at fixed field, and piezoelectric constants are the proper ones. All are those of one domain, with no part from moving walls, hopping defects or a change of phase. Axes 1, 2 and 3 are x, y and z, which lie along or near each cell's a, b and c. In the polar phase a is the long axis, and c points along the polarisation as counted from the fluorite structure. The tetragonal phase has a cell like the fluorite's, and its fourfold axis is that of its largest shift, which is usually a. d33f is along c, with the plane across it clamped. A mean is a third of the trace. The effective polar frequency is that at which one vibration with all the Born charges' strength would give the ions' part of the permittivity. The shifts are means along axis 3, for a field or a strain along it, and linearity is tested only there. Coordinations are Hoppe's effective ones.", "known_errors": ["Mean errors of r²SCAN+rVV10 against measurements at room temperature, with marks that were set beforehand: monoclinic and polar fluorites' static permittivity, 17% on 4 values (mark 25%); bulk yttria-stabilised zirconia's static permittivity, 21% on 4 values (mark 20%) and 44% on 1 change with doping, which misses; doped tetragonal and cubic films' static permittivity, 41% on 6 values (mark 25%), which misses; yttria-stabilised zirconia's optical permittivity, 9% on 1 value (mark 10%).", "For HfO2 and its alloys alone, the sizes were off by these amounts: static permittivity −31 to +145% (8 values).", "For ZrO2 and its alloys alone, the sizes were off by these amounts: static permittivity −11 to +27% (6 values); optical permittivity +9% (1 value).", "Laboratories differ by up to about half on these permittivities. Stiffnesses, piezoelectric constants, strained films and uncompensated vacancies weren't checked against measurements.", "Against denser k-meshes, in one or two doped cells, the semilocal permittivities, stiffnesses and e33 moved by 0.2% at most, and the shears' e by under 2%, but the one k-point splits tetragonal HfO2's two equal principal values by up to 6%.", "In 16 polar cells VASP, along our DFT code's patterns of shifts, differed on average by 2.9% in the ions' part of ε33, 3.7% in e33 and 0.6% in C33.", "In 3 doped hafnias, the standard deviation between two or three quasi-random arrangements was 0 to 2% in the monoclinic phase's mean static permittivity, 1 to 5% in the polar one's, 18 to 39% in the tetragonal one's and 7 to 43% in e33.", "In 5 doped zirconias, the standard deviation between two or three quasi-random arrangements was 0 to 1% in the monoclinic phase's mean static permittivity, 1 to 10% in the polar one's, 2 to 7% in the tetragonal one's and 3 to 32% in e33."], "doubts": ["Some of these results are doubtful; see the notes after them."], "phases": {"polar orthorhombic (Pca2₁)": {"mean_static_permittivity": {"r²SCAN+rVV10": 29.2, "PBEsol": 30.0, "LDA": 26.1}, "static_permittivity_11_22_33": {"r²SCAN+rVV10": [20.8, 26.9, 39.8], "PBEsol": [22.1, 28.5, 39.5], "LDA": [20.3, 25.8, 32.1]}, "mean_optical_permittivity": {"r²SCAN+rVV10": 4.73, "PBEsol": 5.15, "LDA": 5.15}, "e33_C_per_m2": {"r²SCAN+rVV10": -3.48, "PBEsol": -3.06, "LDA": -2.07}, "e31_C_per_m2": {"r²SCAN+rVV10": -2.28, "PBEsol": -1.87, "LDA": -0.5}, "e32_C_per_m2": {"r²SCAN+rVV10": -2.45, "PBEsol": -2.17, "LDA": -1.35}, "e15_C_per_m2": {"r²SCAN+rVV10": -0.08, "PBEsol": -0.08, "LDA": 0.11}, "e24_C_per_m2": {"r²SCAN+rVV10": 0.6, "PBEsol": 0.63, "LDA": 0.73}, "d33_pm_per_V": {"r²SCAN+rVV10": -9.2, "PBEsol": -8.1, "LDA": -5.5}, "d31_pm_per_V": {"r²SCAN+rVV10": -5.7, "PBEsol": -4.2, "LDA": 1.0}, "d32_pm_per_V": {"r²SCAN+rVV10": -2.5, "PBEsol": -2.4, "LDA": -2.1}, "d15_pm_per_V": {"r²SCAN+rVV10": -2.9, "PBEsol": -3.3, "LDA": 1.9}, "d24_pm_per_V": {"r²SCAN+rVV10": 6.8, "PBEsol": 7.7, "LDA": 9.0}, "d33f_pm_per_V": {"r²SCAN+rVV10": -11.02, "PBEsol": -9.79, "LDA": -5.84}, "C11_C22_C33_GPa": {"r²SCAN+rVV10": [274, 351, 317], "PBEsol": [272, 339, 315], "LDA": [327, 374, 360]}, "C23_C13_C12_GPa": {"r²SCAN+rVV10": [103, 63, 110], "PBEsol": [106, 73, 113], "LDA": [132, 113, 142]}, "C44_C55_C66_GPa": {"r²SCAN+rVV10": [76, 44, 84], "PBEsol": [71, 41, 80], "LDA": [76, 51, 92]}, "Hill_bulk_and_shear_moduli_GPa": {"r²SCAN+rVV10": [163, 78], "PBEsol": [165, 74], "LDA": [202, 84]}, "gap_eV": {"r²SCAN+rVV10": 4.15, "PBEsol": 3.71, "LDA": 3.67}, "lattice_constants_A": {"r²SCAN+rVV10": [5.234, 5.015, 5.063], "PBEsol": [5.222, 5.01, 5.055], "LDA": [5.168, 4.975, 5.014]}, "no_value": {"r²SCAN": "It relaxed to a structure nearer to the tetragonal phase. It ended 0.37 Å rms from the pure tetragonal phase, with 4 atoms over 0.7 Å from its sites, and 45% of the way to the Pbcn phase.", "HSE06": "It relaxed to a structure nearer to the tetragonal phase. It ended 0.38 Å rms from the pure tetragonal phase, with 4 atoms over 0.7 Å from its sites, and 49% of the way to the Pbcn phase."}, "what_explains_them_in_r²SCAN+rVV10": {"volume_per_cation_site_A3": 33.22, "density_g_per_cm3": 6.662, "by_element": {"Al": {"coordination": 4.9, "bond_A": 1.884, "bader_charge_e": 2.59, "mean_born_charge_e": 3.33, "shift_against_O_pm_per_MV_per_cm": 0.66, "shift_against_O_pm_per_percent_of_strain": -1.46}, "Zr": {"coordination": 6.4, "bond_A": 2.131, "bader_charge_e": 2.68, "mean_born_charge_e": 5.23, "shift_against_O_pm_per_MV_per_cm": 1.81, "shift_against_O_pm_per_percent_of_strain": -2.4}, "Hf": {"coordination": 6.2, "bond_A": 2.103, "bader_charge_e": 2.72, "mean_born_charge_e": 5.19, "shift_against_O_pm_per_MV_per_cm": 1.77, "shift_against_O_pm_per_percent_of_strain": -2.68}, "O": {"coordination": 3.1, "bond_A": 2.088, "bader_charge_e": -1.38, "mean_born_charge_e": -2.57}}, "largest_shear_stress_that_the_held_shape_leaves_GPa": 1.6, "anions'_mean_polar_shift_A": 0.172, "vacancies'_and_guest_anions'_sites": [{"what": "anion vacancy", "bonded_sites": ["Al", "Hf", "Zr", "Zr"], "nearest_dopant_A": 2.1, "nearest_vacancy_A": 8.8}, {"what": "anion vacancy", "bonded_sites": ["Al", "Zr", "Zr", "Zr"], "nearest_dopant_A": 2.1, "nearest_vacancy_A": 8.8}], "effective_polar_frequency_per_cm": 265, "ions'_part_of_the_permittivity_33": {"linear": 35.1, "between fields of ±1 MV/cm": 37.3}, "with_the_ions_clamped": {"e33_C_per_m2": 0.47, "C33_GPa": 433}, "ions'_part_of_e33_C_per_m2": {"linear": -3.95, "between strains of ±0.5%": -4.42}}}, "tetragonal (P4₂/nmc)": {"mean_static_permittivity": {"r²SCAN+rVV10": 25.5, "r²SCAN": 26.7, "PBEsol": 27.1, "LDA": 25.1, "HSE06": 26.2}, "static_permittivity's_principal_values": {"r²SCAN+rVV10": [21.3, 26.3, 28.9], "r²SCAN": [21.7, 27.8, 30.5], "PBEsol": [22.6, 27.8, 30.8], "LDA": [21.6, 25.4, 28.4], "HSE06": [21.2, 27.3, 30.0]}, "mean_optical_permittivity": {"r²SCAN+rVV10": 4.76, "r²SCAN": 4.74, "PBEsol": 5.18, "LDA": 5.17, "HSE06": 4.43}, "Hill_bulk_and_shear_moduli_GPa": {"r²SCAN+rVV10": [207, 87]}, "gap_eV": {"r²SCAN+rVV10": 4.29, "r²SCAN": 4.31, "PBEsol": 3.8, "LDA": 3.8, "HSE06": 5.51}, "lattice_constants_A": {"r²SCAN+rVV10": [5.143, 5.038, 5.07], "r²SCAN": [5.162, 5.051, 5.08], "PBEsol": [5.132, 5.032, 5.062], "LDA": [5.085, 4.994, 5.023], "HSE06": [5.152, 5.04, 5.068]}, "share_of_Hf_and_Zr_with_eight_bonds_of_those_that_vacancies_allow": {"r²SCAN+rVV10": 0.38, "r²SCAN": 0.38, "PBEsol": 0.38, "LDA": 0.43, "HSE06": 0.38}, "what_explains_them_in_r²SCAN+rVV10": {"volume_per_cation_site_A3": 32.84, "density_g_per_cm3": 6.739, "by_element": {"Al": {"coordination": 4.3, "bond_A": 1.826, "bader_charge_e": 2.58, "mean_born_charge_e": 3.18, "shift_against_O_pm_per_MV_per_cm": 0.53}, "Zr": {"coordination": 6.6, "bond_A": 2.143, "bader_charge_e": 2.69, "mean_born_charge_e": 5.27, "shift_against_O_pm_per_MV_per_cm": 0.98}, "Hf": {"coordination": 6.7, "bond_A": 2.131, "bader_charge_e": 2.73, "mean_born_charge_e": 5.17, "shift_against_O_pm_per_MV_per_cm": 0.88}, "O": {"coordination": 3.1, "bond_A": 2.085, "bader_charge_e": -1.39, "mean_born_charge_e": -2.57}}, "largest_shear_stress_that_the_held_shape_leaves_GPa": 0.9, "anions'_mean_tetragonal_shift_along_a_b_c_A": [0.28, 0.05, 0.05], "vacancies'_and_guest_anions'_sites": [{"what": "anion vacancy", "bonded_sites": ["Al", "Al", "Hf", "Zr"], "nearest_dopant_A": 2.1, "nearest_vacancy_A": 3.2}, {"what": "anion vacancy", "bonded_sites": ["Al", "Hf", "Zr", "Zr"], "nearest_dopant_A": 2.1, "nearest_vacancy_A": 3.2}], "effective_polar_frequency_per_cm": 288, "ions'_part_of_the_permittivity_33": {"linear": 23.1, "between fields of ±1 MV/cm": 23.1}}}, "monoclinic (P2₁/c)": {"mean_static_permittivity": {"r²SCAN+rVV10": 18.9, "r²SCAN": 19.6, "PBEsol": 19.7, "LDA": 18.6, "HSE06": 19.0}, "static_permittivity's_principal_values": {"r²SCAN+rVV10": [15.7, 20.3, 20.8], "r²SCAN": [16.0, 21.2, 21.7], "PBEsol": [16.3, 21.1, 21.9], "LDA": [15.5, 19.7, 20.6], "HSE06": [15.7, 20.4, 21.0]}, "mean_optical_permittivity": {"r²SCAN+rVV10": 4.64, "r²SCAN": 4.61, "PBEsol": 5.03, "LDA": 5.04, "HSE06": 4.29}, "Hill_bulk_and_shear_moduli_GPa": {"r²SCAN+rVV10": [164, 90]}, "gap_eV": {"r²SCAN+rVV10": 4.18, "r²SCAN": 4.18, "PBEsol": 3.65, "LDA": 3.65, "HSE06": 5.3}, "lattice_constants_A": {"r²SCAN+rVV10": [5.216, 5.044, 5.178], "r²SCAN": [5.249, 5.066, 5.181], "PBEsol": [5.223, 5.045, 5.168], "LDA": [5.168, 5.001, 5.132], "HSE06": [5.269, 5.077, 5.15]}, "what_explains_them_in_r²SCAN+rVV10": {"angles_deg": [90.0, 90.0, 98.6], "volume_per_cation_site_A3": 33.68, "density_g_per_cm3": 6.572, "by_element": {"Al": {"coordination": 5.4, "bond_A": 1.927, "bader_charge_e": 2.59, "mean_born_charge_e": 3.41, "shift_against_O_pm_per_MV_per_cm": 0.66}, "Zr": {"coordination": 6.5, "bond_A": 2.128, "bader_charge_e": 2.67, "mean_born_charge_e": 5.17, "shift_against_O_pm_per_MV_per_cm": 0.58}, "Hf": {"coordination": 6.4, "bond_A": 2.115, "bader_charge_e": 2.71, "mean_born_charge_e": 5.09, "shift_against_O_pm_per_MV_per_cm": 0.58}, "O": {"coordination": 3.3, "bond_A": 2.094, "bader_charge_e": -1.38, "mean_born_charge_e": -2.55}}, "largest_shear_stress_that_the_held_shape_leaves_GPa": 2.9, "vacancies'_and_guest_anions'_sites": [{"what": "anion vacancy", "bonded_sites": ["Al", "Zr", "Zr"], "nearest_dopant_A": 2.1, "nearest_vacancy_A": 2.9}, {"what": "anion vacancy", "bonded_sites": ["Al", "Al", "Hf", "Zr"], "nearest_dopant_A": 2.1, "nearest_vacancy_A": 2.9}], "effective_polar_frequency_per_cm": 344, "ions'_part_of_the_permittivity_33": {"linear": 15.5, "between fields of ±1 MV/cm": 15.6}}}}, "changes": {"from": "Hf0.25Zr0.75O2, stress-free", "the polar phase's mean static permittivity": {"r²SCAN+rVV10": 5.3, "PBEsol": 4.7, "LDA": 2.5, "methods_agree_on_the_sign": "yes"}, "the polar phase's e33, in C/m²": {"r²SCAN+rVV10": -1.89, "PBEsol": -1.56, "LDA": -0.38, "methods_agree_on_the_sign": "yes"}, "the polar phase's d33 with its plane clamped, in pm/V": {"r²SCAN+rVV10": -6.87, "PBEsol": -5.74, "LDA": -1.39, "methods_agree_on_the_sign": "yes"}, "the tetragonal phase's mean static permittivity": {"r²SCAN+rVV10": -28.0, "r²SCAN": -38.5, "PBEsol": -29.5, "LDA": -17.7, "HSE06": -30.7, "methods_agree_on_the_sign": "yes"}, "the monoclinic phase's mean static permittivity": {"r²SCAN+rVV10": -0.2, "r²SCAN": 0.1, "PBEsol": -0.3, "LDA": -0.4, "HSE06": 0.3, "methods_agree_on_the_sign": "no"}}, "r²SCAN+rVV10_structure_of_the_polar_phase": {"cell_A": [[10.467, 0.0, 0.0], [0.0, 10.03, 0.0], [0.0, 0.0, 10.126]], "fractional_positions": {"Al": "0.9764 0.0246 0.9695; 0.7854 0.4954 0.7381; 0.4832 0.5216 0.4665; 0.5259 0.2365 0.2377", "Zr": "0.9751 0.9995 0.4988; 0.0115 0.7703 0.7705; 0.9772 0.4948 0.0056; 0.9966 0.4952 0.5034; 0.0176 0.2616 0.7484; 0.0091 0.2519 0.2468; 0.7584 0.9875 0.7476; 0.7453 0.0129 0.2436; 0.7317 0.7225 0.9677; 0.7421 0.7501 0.4930; 0.7576 0.4834 0.2659; 0.7369 0.2578 0.0084; 0.4978 0.9776 0.9920; 0.4891 0.9998 0.5017; 0.5237 0.2557 0.7676; 0.2654 0.9926 0.7654; 0.2403 0.7641 0.5169; 0.2500 0.5111 0.7573; 0.2659 0.4842 0.2630; 0.2312 0.2512 0.0031; 0.2383 0.2424 0.4849", "Hf": "0.0258 0.7534 0.2703; 0.7266 0.2761 0.5145; 0.5096 0.7258 0.7279; 0.5274 0.7576 0.2430; 0.4709 0.4836 0.0152; 0.2781 0.9953 0.2483; 0.2300 0.7640 0.0176", "O": "0.8609 0.8691 0.8937; 0.8880 0.8570 0.6250; 0.8628 0.8566 0.3479; 0.9085 0.6098 0.8425; 0.8260 0.5951 0.5839; 0.9277 0.5942 0.3411; 0.8143 0.5920 0.0907; 0.8483 0.3690 0.8756; 0.8976 0.3708 0.6303; 0.8654 0.3523 0.3822; 0.8807 0.3545 0.1277; 0.9265 0.0982 0.8168; 0.8119 0.0994 0.5796; 0.9175 0.0942 0.3263; 0.8353 0.0766 0.0709; 0.6047 0.8644 0.8569; 0.6389 0.8886 0.6119; 0.6093 0.9044 0.3618; 0.6596 0.8698 0.1110; 0.6717 0.6234 0.8045; 0.5722 0.6519 0.5515; 0.6840 0.6615 0.3189; 0.5668 0.6431 0.0715; 0.5940 0.3657 0.9165; 0.6571 0.3838 0.6727; 0.6178 0.4199 0.4120; 0.6293 0.3708 0.1552; 0.6709 0.1369 0.8485; 0.5669 0.1657 0.5882; 0.6668 0.1723 0.3379; 0.5850 0.1239 0.1084; 0.3532 0.8538 0.8847; 0.3896 0.8634 0.6302; 0.3647 0.8653 0.3804; 0.3958 0.8569 0.1279; 0.4204 0.5907 0.8424; 0.3469 0.5989 0.5961; 0.4297 0.6003 0.3172; 0.3067 0.5881 0.0859; 0.3540 0.3553 0.8616; 0.3618 0.3906 0.4310; 0.3878 0.3421 0.1496; 0.4326 0.0893 0.8354; 0.3249 0.1026 0.5921; 0.4206 0.1246 0.3381; 0.3242 0.0876 0.0731; 0.1014 0.9078 0.9034; 0.1388 0.8885 0.6467; 0.1122 0.8851 0.4014; 0.1428 0.8824 0.1560; 0.1671 0.6643 0.8510; 0.0893 0.6404 0.6113; 0.1744 0.6450 0.3526; 0.0554 0.6644 0.0896; 0.1037 0.4011 0.8736; 0.1630 0.3793 0.6254; 0.1127 0.3825 0.3724; 0.1334 0.3903 0.1261; 0.1787 0.1600 0.8266; 0.0677 0.1560 0.5711; 0.1703 0.1459 0.3185; 0.0656 0.1512 0.0624"}}, "notes_on_the_results": {"doubts": ["Of two searches for the stress-free polar phase, before any neutral vacancy was added, the less distorted cell was kept, which lay 23% of the way to another phase or variant. The other, at 30%, was 29 meV per formula unit lower in r²SCAN+rVV10.", "The methods disagree widely on the polar phase's e33, in C/m²: from -3.48 to -2.07.", "In every method the tetragonal cell has distorted with the cell's own period, and only 38 to 43% of the Hf and Zr that could have eight bonds keep them. That can halve its permittivity."]}, "run_times": ["one phase's search with PET-MAD, and its r²SCAN+rVV10 relaxations in our DFT code, 6 runs (94 atoms): 1,777 to 6,385 s each on 8 vCPUs (AMD EPYC 9755, Intel Xeon).", "r²SCAN+rVV10 relaxations and responses to fields and strains, for 3 phases, in our DFT code (94 atoms): 3,648 s on 16 vCPUs (Intel Xeon 6975P-C).", "the phases relaxed again in r²SCAN, in our DFT code, with steps from PET-MAD (94 atoms): 266 s on 8 vCPUs (AMD EPYC 9755).", "r²SCAN relaxations and responses to fields and strains, for 2 phases, in our DFT code (94 atoms): 1,136 s on 16 vCPUs (Intel Xeon 6975P-C).", "the phases relaxed again in PBEsol, in our DFT code, with steps from PET-MAD (94 atoms): 151 s on 8 vCPUs (AMD EPYC 9755).", "PBEsol relaxations and responses to fields and strains, for 3 phases, in our DFT code (94 atoms): 1,224 s on 16 vCPUs (Intel Xeon 6975P-C).", "the phases relaxed again in LDA, in our DFT code, with steps from PET-MAD (94 atoms): 121 s on 8 vCPUs (AMD EPYC 9755).", "LDA relaxations and responses to fields and strains, for 3 phases, in our DFT code (94 atoms): 1,273 s on 16 vCPUs (Intel Xeon 6975P-C).", "HSE06 relaxations and responses to fields and strains, for 3 phases, in our DFT code (94 atoms): 416 s on one H100."]}